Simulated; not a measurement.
{"formula": "Be2InO2(PO4)", "space_group": "C2/c", "property": "band gap", "method": {"name": "HSE06, without phonons or spin–orbit coupling, but for the values that name the coupling", "program": "dft", "known_error": "In our tests on crystals other than halides to which it gave 4 to 6 eV, HSE06 missed 14 measured band gaps by 0.4 eV on average, nearly always too narrow, and 28 edges of absorption by as much, either way."}, "notes": ["Coordinates of k are in the reciprocal axes of the conventional cell."], "structure": {"cell": {"a": 9.49, "b": 10.426, "c": 4.966, "beta": 114.64}, "sites": [["Be", "8f", 0.2259, 0.0786, 0.3629], ["In", "4e", 0, 0.8934, 0.25], ["P", "4e", 0, 0.299, 0.25], ["O", "8f", 0.1015, 0.3738, 0.522], ["O", "8f", 0.1064, 0.2099, 0.1581], ["O", "8f", 0.1635, 0.0289, 0.5988]], "relaxed_in": "r²SCAN", "starting_structure": "a calculated one from the Alexandria database"}, "values": {"band_gap_eV": 5.16, "gap_type": "indirect, but nearly direct", "valence_top_at": "zone-boundary point k = (0.5, 0.5, 0)", "conduction_bottom_at": "Γ", "least_direct_gap_eV": 5.18, "least_direct_gap_at": "Γ", "band_gap_with_spin_orbit_eV": 5.16}, "ground_state": {"method": "r²SCAN", "program": "dft", "energy_above_hull_meV_per_atom": 81, "band_gap_eV": 4.07, "magnetic_order": "none"}, "notes_on_the_results": {"notes": ["Spin–orbit coupling doesn't change the gap in r²SCAN on this structure, and so is taken not to change HSE06's."]}, "run_times": {"this_property": ["HSE06 single point with band energies (20 atoms, 24 k-points, bands at 4 k-points): 21 s on 16 vCPUs (Intel Xeon).", "r²SCAN+SOC single point with band energies (20 atoms, 45 k-points, with a search for the band edges over many further k-points): 13 s on 16 vCPUs (Intel Xeon).", "Together these used 9.1 vCPU-minutes.", "Of these, the runs added for a study of the band edges with spin–orbit coupling (methods run: r²SCAN+SOC) used 3.5 vCPU-minutes.", "A calculation may also rest on runs that weren't added for it."]}}